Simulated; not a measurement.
{"formula": "SrCaF2", "space_group": "R-3m", "property": "lattice thermal conductivity", "of": {"temperature_K": 600}, "method": {"name": "the phonons' Boltzmann equation with three-phonon, four-phonon and isotope scattering but none by electrons, and wave-like tunnelling between branches, on forces from r²SCAN", "program": "The DFT code, phono3py 4.13 and FourPhonon 1.3, with our own scripts for the force constants", "known_error": "In our tests near 300 K, some in PBEsol, crystals that were too anharmonic for this method or had imaginary modes came out at 0.3 to 4 times the measured value."}, "notes": ["The crystal is taken as perfectly ordered, and any mixing of its elements on one kind of site, as in a solid solution, would usually lower the conductivity, and greatly if their masses differ widely.", "In r²SCAN the crystal has no gap, or one of under 0.1 eV. Heat that electrons carry, which is most of a good metal's, is left out, and so is their scattering of phonons. In our test, InAs, InSb and black phosphorus, whose calculated gaps are under 0.1 eV, came within 13% of their measured conductivities. Cu, TiC and θ-TaN came within 15% of the lattice's part in published calculations that have that scattering, but W was 4 times as high. Al was about 2 to 3.5 times as high as published even without it. TiN, HfN, TaC and NbC, which were checked for their high values, were 4 to 9 times as high as published lattice parts.", "The supercells' electrons are smeared by 0.2 eV, which weakens any anomaly that comes from the Fermi surface.", "Wavevectors q are in the reciprocal axes of the conventional cell."], "caution": "Some of these results are doubtful; see the notes after them.", "structure": {"cell": {"a": 4.14, "c": 18.616}, "sites": [["Sr", "3a", 0, 0, 0], ["Ca", "3b", 0, 0, 0.5], ["F", "6c", 0, 0, 0.3778]], "relaxed_in": "r²SCAN", "starting_structure": "a calculated one from the Alexandria database"}, "values": {"conductivity_W_per_m_K": null}, "ground_state": {"method": "r²SCAN", "program": "dft", "energy_above_hull_meV_per_atom": 81, "magnetic_order": "none"}, "notes_on_the_results": {"notes": ["The conductivity isn't settled, since in displacements as large as thermal motion's at 600 K the cubic forces are 39.1% of the harmonic ones, and we trust force constants of the lattice at rest only up to 30%. Its phonons' widths are on average 5.8% of their frequencies. The fitted force constants give no imaginary phonon.", "The solution itself came to 2.12 W/(m K), as a mean over directions. That and the figures below may be far off, and count as no values. In our tests, crystals that were too anharmonic mostly came out at 0.4 to 0.9 times their measured conductivities, but CuI at 4 times. The force constants were fitted to the forces in 108 randomly displaced supercells, without the long-range forces of Born charges, which need a gap.", "By direction, the solution came to 2.06 W/(m K) in the plane of a and b, and 2.23 along c.", "The heat capacity is 1.77 MJ/(m³ K). In displacements as large as classical thermal motion's, the cubic forces are 39% of the harmonic ones. The strongest bonds set that figure, which says little of a loosely held atom. Over all the modes, most of which carry little heat, the phonons' widths are on average 5.8% of their frequencies, and would be 3.0% without four-phonon scattering. Four-phonon collisions make 13% of the scattering of those that carry the heat.", "Half of the heat is carried by phonons below 54 cm⁻¹, and nine tenths below 131, in a spectrum that reaches 345. Half is carried by free paths of over 12 nm, in modes that hold 1.3% of the heat capacity. Half is carried by phonons that are faster than 2.6 km/s, and half by those that live longer than 4.1 ps. These medians follow whichever modes still carry the heat, so more scattering can raise them.", "By frequency, in steps of 20 cm⁻¹ from zero, the shares of the heat are 13, 24, 19, 14, 10, 6, 7, 2 and 1%, with 4% above 180. By branch, counted from the lowest at each wavevector, the first 6 carry 29, 31, 27, 4, 3 and 2%, and the other 6 together 4%.", "These are the 8 modes with the largest shares of the heat on this mesh of 2,601 wavevectors, each with its number of equivalent wavevectors, its frequency, speed and lifetime, and their joint share: branch 2 at q = (1/17, 0, 0), ×6, 15 cm⁻¹, 2.9 km/s, 76 ps, 5.7%; branch 3 at q = (1/17, 0, 0), ×6, 28 cm⁻¹, 5.2 km/s, 15 ps, 3.5%; branch 3 at q = (1/17, 0, 1/3), ×6, 39 cm⁻¹, 4.7 km/s, 17 ps, 3.1%; branch 3 at q = (0, 0, 1/3), ×2, 31 cm⁻¹, 5.0 km/s, 25 ps, 2.3%; branch 1 at q = (0, 1/17, 1/3), ×6, 18 cm⁻¹, 2.2 km/s, 53 ps, 2.2%; branch 1 at q = (1/17, 0, 0), ×6, 15 cm⁻¹, 2.9 km/s, 27 ps, 2.0%; branch 3 at q = (0, 1/17, 1/3), ×6, 43 cm⁻¹, 5.0 km/s, 9.4 ps, 2.0%; branch 1 at q = (1/17, 0, 1/3), ×6, 22 cm⁻¹, 2.9 km/s, 27 ps, 1.9%. The modes nearest Γ also stand for the longer waves that the mesh misses, so their shares, and those of the lowest frequencies, depend on the mesh.", "It would be 19% higher without four-phonon scattering, the same with one isotope of each element, and the same by relaxation times. Tunnelling between modes gives 7% of it, or 0.15 W/(m K), which is left out of the shares of the heat above. Our own correction for the longest sound waves, which phono3py's mesh samples poorly, gives 11% of the conductivity. In grains of 100 nm, whose walls scatter every phonon, it is 1.66 W/(m K), or 78% as much. That includes 0.14 W/(m K) of tunnelling, which was calculated again with the walls' scattering added to the modes' widths. Of the heat in those grains, tunnelling aside, half is carried below 65 cm⁻¹ and nine tenths below 138, and the lowest three branches carry 84%. Tunnelling isn't calculated again for the mean values without four-phonon scattering and with one isotope of each element, but is held at 0.15 W/(m K).", "By the fitted force constants, the lowest optical mode at Γ is 119 cm⁻¹, moving the atoms mostly perpendicular to c, with 72% of its kinetic energy on Ca and 27% on Sr; and the lowest mode of the waves that double the cell, at q = (0, 0, 3/2), is 57 cm⁻¹, moving the atoms mostly perpendicular to c, with 77% of its kinetic energy on Sr and 23% on F. A mode can be low because its atoms are heavy, so these shares needn't show which atom is held most loosely.", "At 600 K its phonons are strongly damped. Heat then also shifts their frequencies, which is left out, and can change the value by a third or more.", "A separate calculation of its harmonic spectrum, by frozen waves, found no imaginary mode at its own wavevectors.", "The remaining notes are on the crystal's structure and ground state.", "The ground state's bands, in r²SCAN, touch or overlap only slightly, and that functional can close a real gap."]}, "run_times": {"this_property": ["Drawing of randomly displaced supercells: 1 s on 4 vCPUs (AMD EPYC).", "r²SCAN single point, 104 runs: from 9 s (16 atoms, 4×4×4 k-mesh) to 56 s (32 atoms, 60 k-points) on 16 vCPUs, summing to 36 min.", "r²SCAN single point, 8 runs (16 atoms): from 18 s (36 k-points) to 49 s (48 k-points) on 4 vCPUs (Intel Xeon), summing to 4.7 min.", "phono3py and FourPhonon, phonon Boltzmann transport with three-phonon scattering and randomly sampled four-phonon processes, after a fit of force constants to given forces (4 atoms, 2,601 three-phonon q-points): 2.8 min on 16 vCPUs (Intel Xeon).", "Together these used 11 vCPU-hours."]}}